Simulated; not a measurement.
{"formula": "Hf2PtZn", "space_group": "P4/mmm", "property": "optical response and colour of a metal", "method": {"name": "r²SCAN", "program": "dft", "known_error": "In our tests on 21 metals, its reflectance near 633 nm missed the measured one by 4 percentage points in the median, but by 19 to 28 in copper, TiN and AuAl₂, and in an earlier test by 38 in VN."}, "notes": ["The spectrum is that of independent particles, without local fields or spin–orbit coupling. The free electrons' damping isn't calculated, but taken as 0.1 eV. The transitions between bands are smeared by 0.1 eV, and their lifetimes, which would smooth peaks and dips, are left out.", "A reflectance is a flat surface's at normal incidence, and the colour is that of its mirror reflection in daylight. They and ε are means over polarisations. The film is free-standing and has that mean ε, and the sunlight is AM1.5G. The sphere is far smaller than the wavelength, and a value for a range is a mean over photon energy.", "The lowest plasmon is taken as the first energy at which ε₁ rises through zero with an ε₂ under 2, or under 5 if that zero is sharp. The strongest peak of energy loss can lie far higher. Over 8 eV ε₁ often grazes zero, so the plasmon can be many eV wide, and another zero could have counted. Its energy hasn't been tested against measurement."], "values": {"unscreened_plasma_energy_of_free_electrons_eV": 4.75, "least_unscreened_plasma_energy_over_polarisations_eV": 4.39, "polarisation_of_plasmon_and_onset": "across c", "lowest_plasmon_eV": 14.16, "interband_onset_eV": null, "reflectance_percent": {"450 nm": 46, "550 nm": 56, "633 nm": 58, "650 nm": 58}, "permittivity_at_633_nm": {"ε1": -3.5, "ε2": 22}, "interband_ε2": {"0.5 eV": 46, "0.75 eV": 30, "1 eV": 30, "1.25 eV": 29, "1.5 eV": 25, "2 eV": 21, "3 eV": 11, "5 eV": 12}, "plasmonic_quality_−ε1/ε2_at_633_nm": 0.16, "colour_CIELAB": {"L*": 79, "a*": 1, "b*": 9, "C*": 9}, "sunlight_absorbed_by_an_opaque_piece_percent": 42, "daylight_through_a_10_nm_film_percent": 26, "width_of_hyperbolic_range_eV": 0.0, "absorption_of_a_small_sphere_in_water_um2_per_um3": {"400 to 700 nm": 18, "700 to 1350 nm": 5.4}, "mean_interband_ε2_from_800_to_2500_nm": 31}, "structure": {"cell": {"a": 3.364, "c": 6.329}, "sites": [["Hf", "2g", 0, 0, 0.2493], ["Pt", "1c", 0.5, 0.5, 0], ["Zn", "1d", 0.5, 0.5, 0.5]], "relaxed_in": "r²SCAN", "starting_structure": "a calculated one from the Alexandria database"}, "ground_state": {"method": "r²SCAN", "program": "dft", "energy_above_hull_meV_per_atom": 109, "magnetic_order": "none"}, "notes_on_the_results": {"notes": ["The free electrons' plasma energy is 4.75 eV (4.9 across c and 4.4 along c). The plasmon is given for light polarised across c, where the crystal conducts best. That polarisation's ε₁ first rises through zero at 1.67 eV, but with an ε₂ of 19 that is too damped to count as a plasmon. The lowest zero that is sharp, or has little loss, is the plasmon at 14.16 eV.", "Up to 8 eV, the mean ε₂ of the transitions between bands has a local peak of 12 at 5.0 eV. For light polarised across c, the ε₂ of the transitions between bands is already over 1 at 0.3 eV, the lowest energy that is looked at, so no onset is given. A clear window, in which it stays under 1 just above the plasmon, is looked for only where the plasmon lies under 5 eV.", "At 633 nm, depending on the polarisation, it reflects 56% across c and 63% along c, a contrast of 8 points by the unrounded values.", "The absorption of a small sphere of it in water has no strong, clear peak between 0.5 and 5 eV, but rises to 37 μm² per μm³ by 5 eV. The sphere's plasmon needs ε₁ near −3.5 and a small ε₂.", "From 5.09 eV to 5.59 eV, ε₁ is negative for one polarisation and positive for another, and that is the widest of several such stretches. But to count as hyperbolic it has to be larger in size than ε₂ in both, and no such range is 0.05 eV wide. Within that stretch it comes nearest at 5.45 eV, where ε is 1.7 + 11i across c and −1.7 + 11i along c."]}, "run_times": {"this_property": ["r²SCAN single point with independent-particle optics (4 atoms, 810 k-points, 405-point k-mesh for the optics, 79 bands, k·p interpolation between the k-points): 45 s on 4 vCPUs (Intel Xeon)."]}}